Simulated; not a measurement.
{"formula": "Ta7B4C4", "space_group": "Immm", "property": "plasma frequency and Fermi velocity", "method": {"name": "r²SCAN", "program": "The DFT code and BoltzTraP2 26.3.1", "known_error": "In our tests on 28 metals, its plasma frequencies missed the measured ones by 13% in the median and were mostly too high, most of all in the magnets Fe and FeSn, at 1.7 and 2.6 times the measured."}, "notes": ["BoltzTraP2 interpolated the bands from 4491 irreducible k-points. The sums over the Fermi surface are at 300 K, without spin–orbit coupling. The plasma frequency is Drude's, unscreened. All electrons are taken to have one mean free path λ, which isn't calculated. Correlations that make electrons heavier are left out."], "values": {"plasma_frequency_eV": 4.07, "rms_fermi_velocity_1e5_m_per_s": 6.26, "resistivity_times_mean_free_path_1e-16_ohm_m2": 20.0, "lowest_plasma_frequency_eV": 1.97, "highest_plasma_frequency_eV": 4.89, "resistivity_times_mean_free_path_along_best_axis_1e-16_ohm_m2": 13.8, "resistivity_times_mean_free_path_along_worst_axis_1e-16_ohm_m2": 62.6}, "structure": {"cell": {"a": 3.138, "b": 3.208, "c": 32.085}, "sites": [["Ta", "2a", 0, 0, 0], ["Ta", "4j", 0.5, 0, 0.0816], ["Ta", "4j", 0.5, 0, 0.2141], ["Ta", "4j", 0.5, 0, 0.3537], ["B", "4i", 0, 0, 0.4716], ["B", "4j", 0.5, 0, 0.4417], ["C", "4j", 0.5, 0, 0.1476], ["C", "4j", 0.5, 0, 0.2848]], "relaxed_in": "r²SCAN", "starting_structure": "a calculated one, made by putting other elements into a structure from the Materials Project or the Crystallography Open Database and relaxing it with the learned potential PET-OMat"}, "ground_state": {"method": "r²SCAN", "program": "dft", "energy_above_hull_meV_per_atom": 0, "magnetic_order": "none"}, "notes_on_the_results": {"notes": ["The plasma frequency is 4.89 eV along a, 4.68 along b and 1.97 along c, with a root mean square of 4.07. On their own k-mesh, these sums have 0.17 states per eV and atom at the Fermi level.", "The resistivity times λ is 13.8 × 10⁻¹⁶ Ω m² along a, 16.2 along b and 62.6 along c, with a harmonic mean of 20.0."]}, "run_times": {"this_property": ["r²SCAN single point with band energies, 11 runs (15 atoms, 320 k-points): from 12 s (bands at 108 k-points) to 47 s (bands at 1,497 k-points) on 16 vCPUs (AMD EPYC), summing to 5.1 min.", "BoltzTraP2, band interpolation and Boltzmann transport, 4 runs (15 atoms, 7 bands): from 5 s (108 irreducible k-points) to 16 s (1,587 irreducible k-points) on 4 vCPUs (AMD EPYC), summing to 34 s.", "BoltzTraP2, band interpolation and Boltzmann transport (15 atoms, 7 bands, 4,491 irreducible k-points): 57 s on 32 vCPUs (AMD EPYC).", "Together these used 1.9 vCPU-hours."]}}